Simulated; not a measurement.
{"formula": "Ni2FeGe", "space_group": "P2_1/m", "property": "plasma frequency and Fermi velocity", "method": {"name": "r²SCAN", "program": "The DFT code and BoltzTraP2 26.3.1", "known_error": "In our tests on 28 metals, its plasma frequencies missed the measured ones by 13% in the median and were mostly too high, most of all in the magnets Fe and FeSn, at 1.7 and 2.6 times the measured."}, "notes": ["BoltzTraP2 interpolated the bands from 828 irreducible k-points. The sums over the Fermi surface are at 300 K, without spin–orbit coupling. The plasma frequency is Drude's, unscreened. All electrons are taken to have one mean free path λ, which isn't calculated. Correlations that make electrons heavier are left out.", "These are the figures of the magnetic order that is given, and can change much with that order.", "The remaining notes are on the crystal's structure and ground state.", "r²SCAN puts the magnetic metals Cr, Fe and Co too low in energy beside many of their compounds, so one that has been made can seem unstable, most of all where that element is among its competing phases.", "r²SCAN can give a metal moments that are too large, or that the real one lacks, and can choose the wrong order."], "structure": {"cell": {"a": 4.429, "b": 4.111, "c": 5.063, "beta": 90.5}, "sites": [["Ni", "2e", 0.1561, 0.25, 0.2376], ["Ni", "2e", 0.6669, 0.25, 0.5009], ["Fe", "2e", 0.6565, 0.25, 0.9982], ["Ge", "2e", 0.1684, 0.25, 0.7257]], "relaxed_in": "r²SCAN", "starting_structure": "a calculated one from the Alexandria database"}, "values": {"plasma_frequency_eV": 3.59, "rms_fermi_velocity_1e5_m_per_s": 3.04, "resistivity_times_mean_free_path_1e-16_ohm_m2": 12.3, "lowest_plasma_frequency_eV": 1.68, "highest_plasma_frequency_eV": 5.11, "resistivity_times_mean_free_path_along_best_axis_1e-16_ohm_m2": 6.09, "resistivity_times_mean_free_path_along_worst_axis_1e-16_ohm_m2": 53.8}, "ground_state": {"method": "r²SCAN", "program": "dft", "energy_above_hull_meV_per_atom": 67, "magnetic_order": "antiferromagnetic"}, "notes_on_the_results": {"notes": ["The plasma frequency is 5.11 eV along b, 3.12 along a and 1.68 along c, with a root mean square of 3.59. On their own k-mesh, these sums have 0.61 states per eV and atom at the Fermi level.", "The resistivity times λ is 6.09 × 10⁻¹⁶ Ω m² along b, 16.2 along a and 53.8 along c, with a harmonic mean of 12.3.", "The remaining notes are on the crystal's structure and ground state.", "Another structure of this formula, one built by analogy with a form of Co₂FeGe, in space group Fm-3m, lies 6 meV per atom below the crystal."]}, "run_times": {"this_property": ["r²SCAN single point with band energies, 7 runs (16 atoms, 480 k-points, spin-polarised): from 33 s (bands at 276 k-points) to 1.9 min (bands at 322 k-points) on 16 vCPUs, summing to 6.0 min.", "BoltzTraP2, band interpolation and Boltzmann transport, 3 runs (16 atoms, 22 bands): from 5 s (125 irreducible k-points) to 7 s (828 irreducible k-points) on 4 vCPUs (Intel Xeon), summing to 17 s.", "Together these used 96 vCPU-minutes."]}}